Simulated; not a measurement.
{"formula": "C18H28CoF6O6", "space_group": "P-1", "property": "electric field gradients and quadrupole couplings", "method": {"name": "r²SCAN+rVV10", "program": "dft", "known_error": "In our tests on 74 crystals, none a known magnet or with a U, 83 quadrupole couplings lay typically 10% from the measured ones, but small ones can be far off, and in four salts with nearly degenerate d orbitals Fe's Mössbauer splittings were mostly 1.6 to 3 times too large."}, "notes": ["The gradients are for atoms at rest. Vzz is the tensor's principal value of largest size. A coupling is the size of eQVzz/h, for the isotope's tabulated quadrupole moment Q (Stone, IAEA, INDC(NDS)-0833, 2021). A site's number counts its element's sites in the structure's order.", "The gradients are those of the magnetic state, whose order, uneven filling of the orbitals or slight distortion can give a site a gradient or an asymmetry that the structure's symmetry forbids. Where it makes a site's atoms differ, the largest is given. An NQR line leaves out the hyperfine field of that order, which would split it.", "Our tests had no ²H. Where water or a CH₃, NH₃ or NH₄ group turns, a measured coupling is an average, and can be far smaller.", "The remaining notes are on the crystal's structure and ground state.", "Without a U, the gap in r²SCAN+rVV10 of a compound with moments on an open d shell can be several times too narrow.", "r²SCAN+rVV10 can choose the wrong magnetic order, or give one to a crystal that really has none."], "caution": "Some of these results are doubtful; see the notes after them.", "structure": {"cell": {"a": 5.316, "b": 8.56, "c": 11.805, "alpha": 78.79, "beta": 81.74, "gamma": 88.29}, "sites": [["Co", "1a", 0, 0, 0], ["H", "2i", 0.0578, 0.4356, 0.6697], ["H", "2i", 0.0341, 0.3104, 0.5685], ["H", "2i", 0.0881, 0.6443, 0.0465], ["H", "2i", 0.142, 0.9896, 0.6309], ["H", "2i", 0.2696, 0.4598, 0.5374], ["H", "2i", 0.2732, 0.6422, 0.9086], ["H", "2i", 0.3446, 0.9047, 0.39], ["H", "2i", 0.3649, 0.7225, 0.4887], ["H", "2i", 0.341, 0.7275, 0.23], ["H", "2i", 0.4036, 0.4057, 0.79], ["H", "2i", 0.3758, 0.557, 0.3392], ["H", "2i", 0.421, 0.6089, 0.0379], ["H", "2i", 0.4109, 0.1283, 0.5202], ["H", "2i", 0.4834, 0.8683, 0.9492], ["C", "2i", 0.0832, 0.1023, 0.2102], ["C", "2i", 0.0909, 0.0037, 0.7201], ["C", "2i", 0.1662, 0.3723, 0.607], ["C", "2i", 0.1859, 0.2319, 0.2639], ["C", "2i", 0.2023, 0.1315, 0.7567], ["C", "2i", 0.2719, 0.6741, 0.9939], ["C", "2i", 0.3575, 0.2569, 0.6655], ["C", "2i", 0.4766, 0.8164, 0.4281], ["C", "2i", 0.4787, 0.6503, 0.2745], ["O", "2i", 0.1715, 0.1513, 0.8605], ["O", "2i", 0.1783, 0.1103, 0.1037], ["O", "2i", 0.3073, 0.8414, 0.9828], ["F", "2i", 0.0751, 0.235, 0.3732], ["F", "2i", 0.1523, 0.3767, 0.1989], ["F", "2i", 0.4377, 0.2138, 0.2674]], "relaxed_in": "r²SCAN+rVV10", "starting_structure": "a measured one from the Crystallography Open Database"}, "values": {"sites": {"Co": {"Vzz_1e21_V_per_m2": 13.4, "asymmetry": 0.36, "Vzz_axis": "at 68° to its shortest bond (to O)", "isotope": "59Co", "quadrupole_coupling_size_MHz": 136, "highest_NQR_line_MHz": 28.8}, "H1": {"Vzz_1e21_V_per_m2": 2.8, "asymmetry": 0.03, "isotope": "2H", "quadrupole_coupling_size_MHz": 0.194, "highest_NQR_line_MHz": 0.147}, "H2": {"Vzz_1e21_V_per_m2": 2.82, "asymmetry": 0.03, "isotope": "2H", "quadrupole_coupling_size_MHz": 0.195, "highest_NQR_line_MHz": 0.148}, "H3": {"Vzz_1e21_V_per_m2": 2.76, "asymmetry": 0.09, "isotope": "2H", "quadrupole_coupling_size_MHz": 0.191, "highest_NQR_line_MHz": 0.147}, "H4": {"Vzz_1e21_V_per_m2": 2.97, "asymmetry": 0.13, "isotope": "2H", "quadrupole_coupling_size_MHz": 0.205, "highest_NQR_line_MHz": 0.16}, "H5": {"Vzz_1e21_V_per_m2": 2.82, "asymmetry": 0.03, "isotope": "2H", "quadrupole_coupling_size_MHz": 0.195, "highest_NQR_line_MHz": 0.147}, "H6": {"Vzz_1e21_V_per_m2": 2.72, "asymmetry": 0.09, "isotope": "2H", "quadrupole_coupling_size_MHz": 0.188, "highest_NQR_line_MHz": 0.145}, "H7": {"Vzz_1e21_V_per_m2": 2.81, "asymmetry": 0.03, "isotope": "2H", "quadrupole_coupling_size_MHz": 0.194, "highest_NQR_line_MHz": 0.147}, "H8": {"Vzz_1e21_V_per_m2": 2.8, "asymmetry": 0.03, "isotope": "2H", "quadrupole_coupling_size_MHz": 0.194, "highest_NQR_line_MHz": 0.147}, "H9": {"Vzz_1e21_V_per_m2": 2.78, "asymmetry": 0.03, "isotope": "2H", "quadrupole_coupling_size_MHz": 0.192, "highest_NQR_line_MHz": 0.146}, "H10": {"Vzz_1e21_V_per_m2": 2.84, "asymmetry": 0.04, "isotope": "2H", "quadrupole_coupling_size_MHz": 0.196, "highest_NQR_line_MHz": 0.149}, "H11": {"Vzz_1e21_V_per_m2": 2.83, "asymmetry": 0.03, "isotope": "2H", "quadrupole_coupling_size_MHz": 0.195, "highest_NQR_line_MHz": 0.148}, "H12": {"Vzz_1e21_V_per_m2": 2.77, "asymmetry": 0.08, "isotope": "2H", "quadrupole_coupling_size_MHz": 0.191, "highest_NQR_line_MHz": 0.147}, "H13": {"Vzz_1e21_V_per_m2": 2.83, "asymmetry": 0.03, "isotope": "2H", "quadrupole_coupling_size_MHz": 0.196, "highest_NQR_line_MHz": 0.148}, "H14": {"Vzz_1e21_V_per_m2": 3.46, "asymmetry": 0.17, "isotope": "2H", "quadrupole_coupling_size_MHz": 0.239, "highest_NQR_line_MHz": 0.189}, "C1": {"Vzz_1e21_V_per_m2": -2.61, "asymmetry": 0.92}, "C2": {"Vzz_1e21_V_per_m2": -0.58, "asymmetry": 0.96}, "C3": {"Vzz_1e21_V_per_m2": 0.9, "asymmetry": 0.23}, "C4": {"Vzz_1e21_V_per_m2": -4.38, "asymmetry": 0.04}, "C5": {"Vzz_1e21_V_per_m2": 4.54, "asymmetry": 0.48}, "C6": {"Vzz_1e21_V_per_m2": 4.44, "asymmetry": 0.07}, "C7": {"Vzz_1e21_V_per_m2": -0.44, "asymmetry": 0.58}, "C8": {"Vzz_1e21_V_per_m2": 0.68, "asymmetry": 0.12}, "C9": {"Vzz_1e21_V_per_m2": 0.67, "asymmetry": 0.36}, "O1": {"Vzz_1e21_V_per_m2": -14.4, "asymmetry": 0.28, "isotope": "17O", "quadrupole_coupling_size_MHz": 8.93, "highest_NQR_line_MHz": 2.64}, "O2": {"Vzz_1e21_V_per_m2": -11.9, "asymmetry": 0.88, "isotope": "17O", "quadrupole_coupling_size_MHz": 7.35, "highest_NQR_line_MHz": 1.98}, "O3": {"Vzz_1e21_V_per_m2": -17.7, "asymmetry": 0.73, "isotope": "17O", "quadrupole_coupling_size_MHz": 11.0, "highest_NQR_line_MHz": 3.03}, "F1": {"Vzz_1e21_V_per_m2": 27.0, "asymmetry": 0.04}, "F2": {"Vzz_1e21_V_per_m2": 27.2, "asymmetry": 0.05}, "F3": {"Vzz_1e21_V_per_m2": 27.1, "asymmetry": 0.03}}}, "ground_state": {"method": "r²SCAN+rVV10", "program": "dft", "energy_above_hull_meV_per_atom": 201, "magnetic_order": "ferromagnetic", "kind_of_order_is_decided_in_this_method": false}, "notes_on_the_results": {"notes": ["By Löwdin's projections, Co's d orbitals hold 7.25 electrons, and dxy + dx²−y² − (dxz + dyz)/2 − dz² is +0.45, with z along the axis of Vzz. These counts move charge from anions to cations, so they compare only between sites with like neighbours, and to about 0.03 electron. A positive imbalance makes Vzz more positive, but uneven p orbitals, which aren't counted, often outweigh it.", "Where the asymmetry is near 1, Vzz's sign and axis say little.", "The remaining notes are on the crystal's structure and ground state.", "Its volume ends 5% smaller than in the measured structure from which it began. The calculation leaves out thermal and zero-point expansion.", "The magnetic order is undecided, since the lowest states are too close to rank with confidence."]}, "run_times": {"this_property": ["r²SCAN+rVV10 single point with electric field gradients (59 atoms, 96 k-points, spin-polarised): 3.4 min on 16 vCPUs (Intel Xeon).", "r²SCAN+rVV10 single point (59 atoms, 96 k-points, spin-polarised): 1.9 min on 16 vCPUs (AMD EPYC).", "Together these used 83 vCPU-minutes."]}}